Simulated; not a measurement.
{"formula": "Fe3O3(PO4)", "space_group": "R3m", "property": "core-level shift in X-ray photoemission", "of": {"line": "O 1s", "reference": "IrO₂, in space group 136"}, "method": {"name": "r²SCAN without a U or spin–orbit coupling, with a core electron taken out of one atom in a supercell of 88 atoms, and the valence electrons relaxed (ΔSCF). Our own script subtracts the reference crystal's result", "program": "VASP 6.6.1, with our DFT code and pydefect 0.10.1 for a charged supercell's images", "known_error": "Our only tests on magnets were ten lines of Fe, Co, Ni, NiO, Co₃Sn₂S₂, CuBi₂O₄ and VN (to which r²SCAN gives moments), of which divalent Cu's lay 1.5 eV below the measured one, and the others from 0.7 below to 0.4 above, while in ionic oxides without moments most lines were about 1 eV too high."}, "notes": ["The spins were started in the crystal's antiferromagnetic order, but without its U. The reference, IrO₂, is calculated with no moments allowed, so any shift includes what the moments themselves do.", "The hole leaves the supercell charged. The screening part includes a correction of +0.38 eV for its periodic images, with the electrons' permittivity of 5.2 to 5.6 that our DFT code gives in PBEsol+U.", "Counted from the valence band's top, as the known error's measurements of such crystals are too, a shift tells as much of that top as of the atom's charge. Counted from the Fermi level, as most spectra are, the line would lie higher by up to that top's real distance from the conduction band. The top is r²SCAN's, whose error differs between kinds of state, so a small shift between two crystals with unlike tops may be the functional's.", "The sites of O are numbered as the structure lists them, and a value without a site is the mean over its atoms.", "A positive shift is a higher binding energy than the reference's. The initial-state part is from the level's depth in the ground state, and the screening part is positive where the hole is screened less well than in the reference. Satellites, vibrations and surfaces are left out.", "The level's depth is from the crystal's own cell, and the screening part from two runs of the supercell with the same settings, with the hole and without. There the hole's atom is a species of its own, and the others may have softer PAW files.", "The reference was calculated at its measured structure.", "The remaining notes are on the crystal's structure and ground state.", "In our tests on oxides, the gap in r²SCAN with a U missed measured ones by 0.5 eV on average, and was about as often too wide as too narrow.", "r²SCAN+U can choose the wrong magnetic order, or give one to a crystal that really has none."], "values": {"binding_energy_from_the_valence_band_top_eV": 528.96, "binding_energy_shift_eV": -1.04, "initial_state_part_eV": -2.55, "screening_part_eV": 1.51, "binding_energy_from_the_valence_band_top_by_site_eV": {"O1": 529.72, "O2": 528.4, "O3": 529.27}, "binding_energy_shift_by_site_eV": {"O1": -0.28, "O2": -1.6, "O3": -0.73}, "initial_state_part_by_site_eV": {"O1": -2.09, "O2": -2.51, "O3": -2.75}, "screening_part_by_site_eV": {"O1": 1.81, "O2": 0.91, "O3": 2.02}, "counted_from": "the valence band's top", "reference_counted_from": "the Fermi level"}, "structure": {"cell": {"a": 8.03, "c": 6.871}, "sites": [["Fe", "9b", 0.1298, 0.8702, 0], ["P", "3a", 0, 0, 0.5922], ["O", "3a", 0, 0, 0.8223], ["O", "9b", 0.2066, 0.7934, 0.7745], ["O", "9b", 0.2283, 0.7717, 0.1966]], "relaxed_in": "r²SCAN+U (U = 2.5 eV on Fe)", "starting_structure": "a measured one from the Crystallography Open Database"}, "ground_state": {"method": "r²SCAN+U", "program": "our DFT code", "energy_above_hull_meV_per_atom": 6, "magnetic_order": "antiferromagnetic"}, "run_times": {"this_property": ["Our DFT code, PBEsol+U DFPT permittivity and Born charges with their ground state (22 atoms, 80 k-points, further k-points of its own for the field's response, spin-polarised): 36 s on 16 vCPUs (AMD EPYC).", "pydefect, image-charge correction: 2 s on 4 vCPUs (AMD EPYC).", "Its runs, timed or not, include those on its reference."]}}